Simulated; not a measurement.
{"formula": "Ba4CaMn2MoO12", "space_group": "R3m", "property": "electronic permittivity and Born charges", "method": {"name": "HSE06 perturbation theory, with the ions held, on the structure from r²SCAN+U (U = 1.7 eV on Mn and 2.7 eV on Mo), in its magnetic order and averaged over that order's domains", "program": "dft", "known_error": "In our tests of HSE06 on 15 magnetic insulators, beside four in which it gave no value or didn't finish, the electronic permittivity was typically 6% from the measured one, and no crystal's mean error was much over 10%, except in two compounds of Eu, whose values were 20 and 51% too high."}, "notes": ["The indices and the reflectance, at normal incidence, hold well below the gap and above the vibrations, and the polarisability is by Clausius and Mossotti's relation. A single permittivity is a mean over directions, and the single index and the reflectance follow from the mean electronic permittivity. The principal indices are listed lowest first, and the birefringence is their spread.", "Tensors have x along a and y in the plane of a and b, and a Born tensor is that of the atom at its site's listed position, with a row for each direction of the field. An element's sites are numbered in the structure's order.", "The structure's stability wasn't tested in HSE06.", "The remaining notes are on the crystal's structure and ground state.", "In our tests on oxides, the gap in r²SCAN with a U missed measured ones by 0.5 eV on average, and was about as often too wide as too narrow.", "r²SCAN+U can choose the wrong magnetic order, or give one to a crystal that really has none."], "structure": {"cell": {"a": 5.85, "c": 29.124}, "sites": [["Ba", "3a", 0, 0, 0], ["Ba", "3a", 0, 0, 0.1431], ["Ba", "3a", 0, 0, 0.4052], ["Ba", "3a", 0, 0, 0.5727], ["Ca", "3a", 0, 0, 0.2801], ["Mn", "3a", 0, 0, 0.6873], ["Mn", "3a", 0, 0, 0.7736], ["Mo", "3a", 0, 0, 0.8651], ["O", "9b", 0.1469, 0.8531, 0.7344], ["O", "9b", 0.1581, 0.8419, 0.8947], ["O", "9b", 0.182, 0.818, 0.32], ["O", "9b", 0.1882, 0.8118, 0.4832]], "relaxed_in": "r²SCAN+U (U = 1.7 eV on Mn and 2.7 eV on Mo)", "starting_structure": "a calculated one from the Materials Project"}, "values": {"electronic_permittivity": 4.19, "refractive_index": 2.05, "principal_refractive_indices": [1.996, 1.996, 2.144], "birefringence": 0.148, "reflectance_below_the_gap": 0.118, "electronic_polarisability_Å3_per_formula_unit": 35.4, "electronic_permittivity_tensor": [[3.98, 0, 0], [0, 3.98, 0], [0, 0, 4.6]], "born_charges_e": [{"site": "Ba1", "mean": 2.91, "tensor": [[3.06, 0, 0], [0, 3.06, 0], [0, 0, 2.6]]}, {"site": "Ba2", "mean": 2.75, "tensor": [[3.13, 0, 0], [0, 3.13, 0], [0, 0, 2.01]]}, {"site": "Ba3", "mean": 2.76, "tensor": [[3.1, 0, 0], [0, 3.1, 0], [0, 0, 2.08]]}, {"site": "Ba4", "mean": 2.94, "tensor": [[2.6, 0, 0], [0, 2.6, 0], [0, 0, 3.62]]}, {"site": "Ca", "mean": 3.25, "tensor": [[3.14, 0, 0], [0, 3.14, 0], [0, 0, 3.47]]}, {"site": "Mn1", "mean": 3.51, "tensor": [[2.95, 0, 0], [0, 2.95, 0], [0, 0, 4.61]]}, {"site": "Mn2", "mean": 3.17, "tensor": [[2.24, 0, 0], [0, 2.24, 0], [0, 0, 5.04]]}, {"site": "Mo", "mean": 5.91, "tensor": [[5.25, 0, 0], [0, 5.25, 0], [0, 0, 7.22]]}, {"site": "O1", "mean": -2.17, "tensor": [[-2.32, 0.57, 0.09], [0.57, -1.66, -0.05], [0.2, -0.12, -2.52]]}, {"site": "O2", "mean": -2.33, "tensor": [[-2.76, 0.78, -0.9], [0.78, -1.86, 0.52], [-1.32, 0.76, -2.36]]}, {"site": "O3", "mean": -2.36, "tensor": [[-2.59, 0.56, -0.67], [0.56, -1.95, 0.39], [-0.82, 0.47, -2.53]]}, {"site": "O4", "mean": -2.21, "tensor": [[-2.19, 0.48, -0.18], [0.48, -1.64, 0.11], [-0.01, 0.01, -2.81]]}]}, "ground_state": {"method": "r²SCAN+U", "program": "dft", "energy_above_hull_meV_per_atom": 11, "magnetic_order": "antiferromagnetic"}, "run_times": {"this_property": ["HSE06 single point (40 atoms, 9 k-points, spin-polarised): 55 s on 16 vCPUs (AMD EPYC).", "HSE06 DFPT permittivity and Born charges with their ground state (40 atoms, 9 k-points, spin-polarised): 39 min on 32 vCPUs (AMD EPYC).", "Together these used 21 vCPU-hours."]}}